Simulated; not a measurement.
{"formula": "CaRuO4", "space_group": "P-1", "property": "dielectric response", "method": {"name": "r²SCAN finite displacements for the vibrations and the Born charges, by forces and Berry phases, and HSE06 perturbation theory for the electronic permittivity, at 0 K, in its magnetic order", "program": "dft", "known_error": "In our tests of this method on magnetic insulators in which HSE06 gave a value, most of them with a U, the electronic permittivity was typically 5% from the measured one (12 crystals, whose mean errors reached 10%), and the static one typically 7% (15, many measured at room temperature, whose mean errors reached 21%), but no tested crystal had a moment on a 4d or 5d metal."}, "notes": ["Perturbation theory here doesn't take r²SCAN with spin, so the electronic permittivity is HSE06's, on the same structure.", "The indices and the reflectance, at normal incidence, hold well below the gap and above the vibrations, and the polarisability is by Clausius and Mossotti's relation. A single permittivity is a mean over directions, and the single index and the reflectance follow from the mean electronic permittivity. The principal indices are listed lowest first, and the birefringence is their spread.", "Tensors have x along a and y in the plane of a and b, and a Born tensor is that of the atom at its site's listed position, with a row for each direction of the field. An element's sites are numbered in the structure's order.", "The listed frequencies are harmonic, at Γ and transverse, with each degenerate set given once. Stability away from Γ wasn't calculated.", "The remaining notes are on the crystal's structure and ground state.", "r²SCAN can choose the wrong magnetic order, or give one to a crystal that really has none."], "caution": "Some of these results are doubtful; see the notes after them.", "values": {"static_permittivity": 13.8, "electronic_permittivity": 4.4, "ionic_permittivity": 9.42, "refractive_index": 2.1, "principal_refractive_indices": [2.005, 2.053, 2.228], "birefringence": 0.223, "reflectance_below_the_gap": 0.126, "electronic_polarisability_Å3_per_formula_unit": 9.72, "static_permittivity_tensor": [[19.2, 0.3, -2.3], [0.3, 10.8, 0.1], [-2.3, 0.1, 11.5]], "electronic_permittivity_tensor": [[4.68, 0.03, -0.36], [0.03, 4.02, -0.04], [-0.36, -0.04, 4.49]], "born_charges_e": [{"site": "Ca", "mean": 2.99, "tensor": [[3.09, -0.17, -0.02], [0.29, 3.18, -0.1], [-0.05, -0.08, 2.71]]}, {"site": "Ru", "mean": 4.25, "tensor": [[4.76, 0.35, -0.7], [-0.43, 3.35, -0.02], [-0.68, -0.01, 4.63]]}, {"site": "O1", "mean": -1.82, "tensor": [[-1.97, 0.87, -0.48], [1.0, -1.96, 0.44], [-0.43, 0.57, -1.52]]}, {"site": "O2", "mean": -1.95, "tensor": [[-2.32, -0.91, 0.93], [-0.74, -1.52, 0.47], [1.09, 0.55, -2.02]]}, {"site": "O3", "mean": -1.62, "tensor": [[-1.84, -0.65, -0.69], [-0.59, -1.21, -0.5], [-0.79, -0.39, -1.8]]}, {"site": "O4", "mean": -1.85, "tensor": [[-1.71, 0.51, 0.96], [0.47, -1.83, -0.29], [0.87, -0.64, -2.01]]}], "infrared_active_frequencies_cm-1": [141, 156, 173, 195, 222, 254, 275, 309, 318, 397, 426, 674, 737, 765, 807], "permittivity_that_each_adds": [1.96, 2.17, 0.04, 1.18, 0.47, 0.36, 0.92, 0.93, 0.16, 0.07, 0.05, 0.47, 0.28, 0.3, 0.06], "other_optical_frequencies_cm-1": [119, 130, 154, 171, 190, 223, 238, 264, 292, 312, 332, 350, 378, 411, 700, 736, 783, 840], "highest_polar_longitudinal_frequency_cm-1": 863}, "structure": {"cell": {"a": 5.057, "b": 5.333, "c": 6.475, "alpha": 111.15, "beta": 107, "gamma": 93.1}, "sites": [["Ca", "2i", 0.1125, 0.352, 0.2359], ["Ru", "2i", 0.3864, 0.1353, 0.7136], ["O", "2i", 0.1267, 0.3006, 0.5902], ["O", "2i", 0.2209, 0.058, 0.9002], ["O", "2i", 0.2961, 0.6467, 0.0876], ["O", "2i", 0.452, 0.7981, 0.5565]], "relaxed_in": "r²SCAN", "starting_structure": "a calculated one from the Alexandria database"}, "ground_state": {"method": "r²SCAN", "program": "dft", "energy_above_hull_meV_per_atom": 14, "magnetic_order": "antiferromagnetic"}, "notes_on_the_results": {"notes": ["Of the 9.42 that the ions add to the mean permittivity, 2.17 comes from the vibration at 156 cm⁻¹ (kinetic energy 57% O and 40% Ca), 1.96 from that at 141 cm⁻¹ (85% O and 13% Ca) and 1.18 from that at 195 cm⁻¹ (61% Ca, 25% O and 14% Ru). The polar vibrations' mean frequency, weighted by what each adds and taken over inverse squares, is 189 cm⁻¹.", "The lowest optical vibration's kinetic energy is 60% Ru, 25% O and 15% Ca, and the highest one's 94% O.", "Where the gap without exact exchange is narrow or closed, as it is here, HSE06's electronic permittivity can be far off.", "The structure's symmetry forbids piezoelectricity.", "For comparison, the crystal was relaxed again and calculated wholly in PBEsol, with a U of 3.5 eV on Ru. Its volume there is 1.2% smaller. Its gap on the k-mesh is then 0.91 eV. That gives a mean electronic permittivity of 5.83 and a static one of 15.3, with the lowest vibration at 114 cm⁻¹. That relaxation, and any run in PBEsol with phonons or Berry phases, count in this record's times, but not in its values.", "The remaining notes are on the crystal's structure and ground state.", "The crystal's relaxation began in space group I4_1/a with 12 atoms in the primitive cell, and didn't keep that symmetry.", "Another structure of this formula, one from OQMD in space group Pbcn, lies 10 meV per atom below the crystal.", "Without a U, the gap in r²SCAN of a compound with moments on an open d shell can be several times too narrow.", "The ground state leaves out spin–orbit coupling, which is strong on Ru, and can change or remove the moments, and with them the order and any gap."]}, "run_times": {"this_property": ["r²SCAN finite-difference Γ-point phonons with their ground state (24 atoms, 90 k-points, spin-polarised): 53 min on 16 vCPUs (AMD EPYC).", "r²SCAN single point with Berry-phase polarisation, 37 runs (24 atoms, 168 k-points, spin-polarised): 2.6 to 6.7 min each on 16 vCPUs (AMD EPYC), summing to 2.7 h.", "HSE06 single point (24 atoms, 30 k-points, spin-polarised): 57 s on 16 vCPUs (AMD EPYC).", "HSE06 DFPT permittivity and Born charges with their ground state (24 atoms, 30 k-points, spin-polarised): 45 min on 32 vCPUs (Intel Xeon).", "PBEsol+U single point, 4 runs (24 atoms, spin-polarised): from 8 s (18 k-points, light settings) to 21 s (32 k-points) on 4 vCPUs (AMD EPYC), summing to 53 s.", "PBEsol+U single point, 2 runs (24 atoms, spin-polarised): 20 s (144 k-points) and 27 s (140 k-points) on 16 vCPUs (AMD EPYC).", "PBEsol+U search for the lowest filling of the orbitals, 2 runs (24 atoms, 12 k-points, spin-polarised, light settings): 5 to 7 s each on 4 vCPUs (AMD EPYC).", "PBEsol+U relaxation (24 atoms, 80 k-points, spin-polarised, 6 steps): 33 s on 16 vCPUs (AMD EPYC).", "PBEsol+U single point with band energies, 2 runs (24 atoms, 140 k-points, spin-polarised): 26 s (bands at 38 k-points) and 54 s (bands at 236 k-points) on 16 vCPUs (AMD EPYC).", "PBEsol+U DFPT Γ-point phonons, permittivity and Born charges with their ground state (24 atoms, 90 k-points, 144-point k-mesh for the field's response in a reduced basis, spin-polarised): 87 min on 16 vCPUs (AMD EPYC).", "Together these used 105 vCPU-hours."]}}